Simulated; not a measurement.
{"formula": "V4ZnInC2", "space_group": "P-6m2", "property": "relaxed structure and formation energy", "method": {"name": "r²SCAN", "program": "dft", "known_error": "On alloys and other crystals with few anions or none in our tests, it missed measured formation enthalpies by 0.05 eV per atom and volumes by 1.5% on average. Its competing phases and elements may have used any of our builds. Put on one zero, their energies agreed within 0.13 meV per atom in nine of ten, but about one magnetic run in fifty ended in another state."}, "notes": ["A learned potential took the relaxation's first steps, and DFT finished it. No distortion of lower symmetry was looked for, except any that an order of spins or orbitals brings, so the crystal may be unstable against one.", "The hull is built from a list of measured and predicted phases of these elements, in the same method. Most of those were relaxed by a learned potential and then loosely by DFT, which in a few left the potential's cell as it was.", "In our tests the cohesive energies of 22 transition metals missed by 0.4 eV per atom on average, and a compound carries its elements' errors in proportion.", "The states at the Fermi level are averaged over about 0.1 eV.", "A label such as V1 counts that element's sites, in the structure's order.", "Our list of phases has no other structure of this formula, so none was compared."], "structure": {"cell": {"a": 2.957, "c": 13.242}, "sites": [["V", "2g", 0, 0, 0.3224], ["V", "2h", "1/3", "2/3", 0.1614], ["Zn", "1a", 0, 0, 0], ["In", "1d", "1/3", "2/3", 0.5], ["C", "2i", "2/3", "1/3", 0.241]], "relaxed_in": "r²SCAN", "before_relaxation": {"source": "a calculated one from the Open Quantum Materials Database", "space_group": "P-6m2", "cell": {"a": 2.973, "c": 13.277}, "sites": [["V", "2g", 0, 0, 0.3224], ["V", "2h", "1/3", "2/3", 0.1619], ["Zn", "1a", 0, 0, 0], ["In", "1d", "1/3", "2/3", 0.5], ["C", "2i", "2/3", "1/3", 0.2413]]}}, "values": {"formation_energy_eV_per_atom": -0.429, "energy_above_hull_meV_per_atom": 9, "cohesive_energy_eV_per_atom": 5.15, "band_gap_eV": 0.0, "states_at_fermi_level_per_eV_per_atom": 0.46, "unenhanced_sommerfeld_coefficient_mJ_per_K2_per_mol_of_atoms": 1.09, "density_g_per_cm3": 6.76, "volume_Å3_per_atom": 12.53, "magnetic_order": "none", "dimensions_of_bonding": 3, "is_polar": false, "nearest_neighbours_Å": {"V–C": 2.01, "V–Zn": 2.73, "V–In": 2.91}, "neighbours": {"V1": "3 C at 2.02 Å, 9 V (3 at 2.73 and 6 at 2.96 Å) and 3 In at 2.91 Å", "V2": "3 C at 2.01 Å, 9 V (3 at 2.73 and 6 at 2.96 Å) and 3 Zn at 2.73 Å", "Zn": "6 V at 2.73 Å and 6 Zn at 2.96 Å [anticuboctahedron]", "In": "6 V at 2.91 Å and 6 In at 2.96 Å [anticuboctahedron]", "C": "6 V (3 at 2.01 and 3 at 2.02 Å) [CV₆ octahedron, angles 85 to 95°]"}, "lowest_mixture_of_other_formulas": [{"formula": "V2InC", "space_group": "P6_3/mmc", "share_of_atoms": 0.5, "formation_energy_eV_per_atom": -0.438, "structure_is_from": "the Materials Project"}, {"formula": "V2C", "space_group": "Pnma", "share_of_atoms": 0.219, "formation_energy_eV_per_atom": -0.572, "structure_is_by_analogy": true}, {"formula": "VZn3", "space_group": "Pm-3m", "share_of_atoms": 0.167, "formation_energy_eV_per_atom": -0.106, "structure_is_from": "the Materials Project"}, {"formula": "V6C5", "space_group": "P3_112", "share_of_atoms": 0.115, "formation_energy_eV_per_atom": -0.662, "structure_is_from": "the Materials Project"}], "energy_above_that_mixture_meV_per_atom": 9}, "notes_on_the_results": {"notes": ["Through its 3 C, each V shares edges with 3 V, and corners with 9 V (V–C–V 94 to 179°). That count leaves out Zn and In.", "The formation energy is relative to bcc V, hcp Zn, tetragonal In and graphite.", "The V₂C in the mixture lies 9 meV per atom below a measured form, which is in space group Pbcn (COD 1533881).", "No lower state came from starting with parallel or opposed spins."]}, "run_times": {"relaxation_and_ground_state": ["The learned potential PET-OMat, first guess at the structure, which DFT may not use (8 atoms): 11 s on 4 vCPUs (AMD EPYC).", "r²SCAN single point, 10 runs (8 atoms): from 8 s (432 k-points, light settings) to 26 s (128 k-points, spin-polarised) on 4 vCPUs, summing to 2.4 min.", "r²SCAN single point, 2 runs (16 atoms, spin-polarised, light settings): 13 s (216 k-points) and 15 s (288 k-points) on 16 vCPUs (AMD EPYC).", "r²SCAN relaxation (8 atoms, 507 k-points, 6 steps): 20 s on 4 vCPUs (AMD EPYC).", "r²SCAN single point with band energies (8 atoms, 507 k-points, bands at 174 k-points): 18 s on 4 vCPUs (AMD EPYC).", "Together these used 20 vCPU-minutes."]}}